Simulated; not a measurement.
{"formula": "Y4AlGe8", "space_group": "Pmm2", "property": "plasma frequency and Fermi velocity", "method": {"name": "r²SCAN", "program": "The DFT code and BoltzTraP2 26.3.1", "known_error": "In our tests on 28 metals, its plasma frequencies missed the measured ones by 13% in the median and were mostly too high, most of all in the magnets Fe and FeSn, at 1.7 and 2.6 times the measured."}, "notes": ["BoltzTraP2 interpolated the bands from 2380 irreducible k-points. The sums over the Fermi surface are at 300 K, without spin–orbit coupling. The plasma frequency is Drude's, unscreened. All electrons are taken to have one mean free path λ, which isn't calculated. Correlations that make electrons heavier are left out."], "values": {"plasma_frequency_eV": 3.3, "rms_fermi_velocity_1e5_m_per_s": 5.64, "resistivity_times_mean_free_path_1e-16_ohm_m2": 28.4, "lowest_plasma_frequency_eV": 1.47, "highest_plasma_frequency_eV": 4.09, "resistivity_times_mean_free_path_along_best_axis_1e-16_ohm_m2": 17.9, "resistivity_times_mean_free_path_along_worst_axis_1e-16_ohm_m2": 101}, "structure": {"cell": {"a": 3.973, "b": 4.157, "c": 16.512}, "sites": [["Y", "1a", 0, 0, 0], ["Y", "1b", 0, 0.5, 0.4855], ["Y", "1c", 0.5, 0, 0.2058], ["Y", "1d", 0.5, 0.5, 0.6954], ["Al", "1a", 0, 0, 0.7703], ["Ge", "1a", 0, 0, 0.3493], ["Ge", "1a", 0, 0, 0.6248], ["Ge", "1b", 0, 0.5, 0.1529], ["Ge", "1b", 0, 0.5, 0.8581], ["Ge", "1c", 0.5, 0, 0.5257], ["Ge", "1c", 0.5, 0, 0.8608], ["Ge", "1d", 0.5, 0.5, 0.0549], ["Ge", "1d", 0.5, 0.5, 0.342]], "relaxed_in": "r²SCAN", "starting_structure": "a calculated one from the Materials Project"}, "ground_state": {"method": "r²SCAN", "program": "dft", "energy_above_hull_meV_per_atom": 69, "magnetic_order": "none"}, "notes_on_the_results": {"notes": ["The plasma frequency is 4.09 eV along a, 3.71 along b and 1.47 along c, with a root mean square of 3.30. On their own k-mesh, these sums have 0.27 states per eV and atom at the Fermi level.", "The resistivity times λ is 17.9 × 10⁻¹⁶ Ω m² along a, 25.2 along b and 101 along c, with a harmonic mean of 28.4."]}, "run_times": {"this_property": ["r²SCAN single point with band energies, 10 runs (13 atoms, 160 k-points): from 17 s (bands at 66 k-points) to 83 s (bands at 1,190 k-points) on 16 vCPUs, summing to 7.4 min.", "BoltzTraP2, band interpolation and Boltzmann transport, 5 runs (13 atoms): from 3 s (8 bands, 66 irreducible k-points) to 30 s (7 bands, 2,380 irreducible k-points) on 4 vCPUs (Intel Xeon), summing to 48 s.", "Together these used 2.0 vCPU-hours."]}}